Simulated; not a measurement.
{"material": "amorphous BTbO₃ on GaAs", "family": "amorphous insulators on silicon, germanium and other cubic channels", "design": {"channel": "GaAs", "host": "B", "guest": "Tb", "share": 0.5, "nitrogen": 0}, "what": "one periodic stack of amorphous BTbO₃ and GaAs(001), with two interfaces", "formula": "Ga48Tb28As40B28O96", "method": "A stack is periodic, with two abrupt interfaces on GaAs(001), and has no native oxide, interlayer, hydrogen or fixed charge. Both of the channel's faces end in Ga. The insulator has just enough extra anions to take the electrons of the faces' cut bonds. The insulator was melted and quenched between the faces by the learned potential PET-MAD, with every mass set to 25 u, under restraints that keep the channel whole, its back bonds free of anions, the anions apart and the film unpolarised. Then r²SCAN relaxed it for up to about eight steps at one k-point, with the channel's inner planes held, and lined up the two sides by the potentials at their atoms. The insulator's edges are medians over 6 cells of the glass alone, which PET-MAD quenched and r²SCAN relaxed. They are from PBE0 with 1/ε∞ of exact exchange, in one snapshot of PET-MAD's zero-point and 300 K vibrations. The channel's edges are HSE06's at r²SCAN's lattice, with the valence edge raised as spin–orbit coupling raises r²SCAN's. The code is our DFT code, but for the channel's lattice and spin–orbit shift and the glass's ε∞, which are VASP's.", "check_against_measurements": {"summary": "This method failed its check, against internal photoemission from one group on 12 channels and photoemission from seven groups on silicon. Between channels, a change in the insulator's conduction edge over the channel's valence edge was 0.68 eV off (root mean square), where 0.5 was allowed and predicting no change gives 0.70. A change of insulator was 0.69 eV off for electrons, against 0.64, and 0.87 for holes, against 0.92. Without silica, both were about twice as far off as predicting no change. Against internal photoemission, the conduction edges of insulators other than silica lay 0.5 eV too low on silicon, on average, and 0.5 eV too high on germanium. Barriers for holes were 0.7 eV too high on average, and Al₂O₃'s and HfO₂'s on silicon 0.9 to 2.3 eV too high. Nine of the alloy channels weren't compared, SiGe among them. The channel's gap, which the barrier for electrons subtracts, is unchecked, as are the density, the permittivity and the bonds.", "properties": {}}, "known_limit": "Where our DFT code holds a lanthanide's 4f shell in the core, it uses pslibrary's PAW files with an added f projector. That projector was set by agreement with VASP, so a repeat in VASP isn't wholly independent.", "caveats": ["The potential feels no long-range field, and it sets where the ions near the interface end up, and so the interface's dipole. Melting eight pairs again in r²SCAN moved their mean barriers by up to 0.7 eV, and the standard errors leave that out.", "A stack has a gap if r²SCAN gives it over 0.3 eV at its one k-point. The others are averaged in, and the mean is unsound if they are the majority.", "The learned potential treated Tb as Y. DFT has Tb with its 4f shell in the core, so the edges leave out any 4f levels.", "By our own rule, a cell is partly crystallised if its cations' strongest Bragg peak is over half a perfect crystal's. Glassy ones have 0.15 to 0.4 of it, and some lie between.", "The hybrid's gaps of these glasses can miss those of real films by about 2 eV either way. Silica's is 9.9 eV against a measured 8.9 (Afanas'ev and Stesmans, 2000)."], "this_stack": {"electron_barrier_ev": 2.818, "hole_barrier_ev": 3.106, "r2scan_gap_at_one_k_point_ev": 1.903}, "mean_of_all_stacks": {"electron_barrier_ev": 2.703, "hole_barrier_ev": 3.222, "percent_with_a_gap": 100.0}, "partly_crystallised": false, "strongest_bragg_peak_of_the_cations": 0.143, "mean_atom_of_the_channel_faces": {"bonds_to_insulator_anions": 2.0, "bonds_to_insulator_cations": 0.062, "bonds_along_the_face": 0.0, "share_with_under_four_bonds": 0.0}, "largest_force_left_ev_angstrom": 0.067, "quench_ps": 13.8, "structure_from_learned_potential": {"lattice_angstrom": [[11.336, 0.0, 0.0], [0.0, 11.336, 0.0], [0.0, 0.0, 32.239]], "sites_fractional": [["Ga", 0.9986, 0.0338, 0.4478], ["Ga", 0.2214, 0.2357, 0.4423], ["Ga", 0.0499, 0.5245, 0.4446], ["Ga", 0.2544, 0.7525, 0.4382], ["Ga", 0.4715, 0.9537, 0.441], ["Ga", 0.7299, 0.2724, 0.4407], ["Ga", 0.5318, 0.5441, 0.4404], ["Ga", 0.7578, 0.7482, 0.4166], ["As", 0.1292, 0.3779, 0.3957], ["As", 0.3736, 0.1213, 0.4024], ["As", 0.1135, 0.8837, 0.4021], ["As", 0.379, 0.6289, 0.3943], ["As", 0.6207, 0.3941, 0.3945], ["As", 0.8642, 0.1361, 0.3999], ["As", 0.6179, 0.8813, 0.3885], ["As", 0.9014, 0.6151, 0.3935], ["Ga", 0.9973, 0.2527, 0.3532], ["Ga", 0.2479, 0.0015, 0.3552], ["Ga", 0.0073, 0.7576, 0.3516], ["Ga", 0.2549, 0.4997, 0.3516], ["Ga", 0.4959, 0.2499, 0.3544], ["Ga", 0.7526, 0.0079, 0.351], ["Ga", 0.4987, 0.7489, 0.3485], ["Ga", 0.7567, 0.5021, 0.3506], ["As", 0.125, 0.125, 0.3077], ["As", 0.375, 0.375, 0.3077], ["As", 0.125, 0.625, 0.3077], ["As", 0.375, 0.875, 0.3077], ["As", 0.625, 0.125, 0.3077], ["As", 0.875, 0.375, 0.3077], ["As", 0.625, 0.625, 0.3077], ["As", 0.875, 0.875, 0.3077], ["Ga", 0.0, 0.0, 0.2637], ["Ga", 0.25, 0.25, 0.2637], ["Ga", 0.0, 0.5, 0.2637], ["Ga", 0.25, 0.75, 0.2637], ["Ga", 0.5, 0.0, 0.2637], ["Ga", 0.75, 0.25, 0.2637], ["Ga", 0.5, 0.5, 0.2637], ["Ga", 0.75, 0.75, 0.2637], ["As", 0.125, 0.375, 0.2198], ["As", 0.375, 0.125, 0.2198], ["As", 0.125, 0.875, 0.2198], ["As", 0.375, 0.625, 0.2198], ["As", 0.625, 0.375, 0.2198], ["As", 0.875, 0.125, 0.2198], ["As", 0.625, 0.875, 0.2198], ["As", 0.875, 0.625, 0.2198], ["Ga", 0.0, 0.25, 0.1758], ["Ga", 0.25, 0.0, 0.1758], ["Ga", 0.0, 0.75, 0.1758], ["Ga", 0.25, 0.5, 0.1758], ["Ga", 0.5, 0.25, 0.1758], ["Ga", 0.75, 0.0, 0.1758], ["Ga", 0.5, 0.75, 0.1758], ["Ga", 0.75, 0.5, 0.1758], ["As", 0.125, 0.125, 0.1319], ["As", 0.375, 0.375, 0.1319], ["As", 0.125, 0.625, 0.1319], ["As", 0.375, 0.875, 0.1319], ["As", 0.625, 0.125, 0.1319], ["As", 0.875, 0.375, 0.1319], ["As", 0.625, 0.625, 0.1319], ["As", 0.875, 0.875, 0.1319], ["Ga", 0.996, 0.0022, 0.0876], ["Ga", 0.2517, 0.2537, 0.085], ["Ga", 0.0055, 0.4926, 0.0883], ["Ga", 0.2549, 0.7515, 0.0883], ["Ga", 0.4958, 0.003, 0.0873], ["Ga", 0.7547, 0.2486, 0.0868], ["Ga", 0.4969, 0.5009, 0.0875], ["Ga", 0.7516, 0.7526, 0.088], ["As", 0.1315, 0.3826, 0.0401], ["As", 0.3759, 0.1259, 0.0397], ["As", 0.1322, 0.8828, 0.0471], ["As", 0.3786, 0.6301, 0.0423], ["As", 0.6242, 0.3743, 0.0436], ["As", 0.8819, 0.1312, 0.0404], ["As", 0.6247, 0.8814, 0.0448], ["As", 0.8819, 0.6216, 0.0471], ["Ga", 0.0251, 0.2446, 0.9942], ["Ga", 0.2229, 0.0231, 0.9968], ["Ga", 0.0411, 0.7227, 0.0103], ["Ga", 0.2455, 0.5239, 0.995], ["Ga", 0.5254, 0.231, 0.9981], ["Ga", 0.7368, 0.0168, 0.0011], ["Ga", 0.5213, 0.7403, 0.0005], ["Ga", 0.7309, 0.5226, 0.0055], ["Tb", 0.3558, 0.1492, 0.7952], ["O", 0.7558, 0.5493, 0.7586], ["O", 0.1076, 0.1422, 0.6991], ["B", 0.6829, 0.6458, 0.6574], ["B", 0.7975, 0.8814, 0.6009], ["O", 0.2645, 0.33, 0.4882], ["B", 0.374, 0.0493, 0.8885], ["B", 0.2032, 0.1304, 0.7257], ["O", 0.2996, 0.8046, 0.6808], ["B", 0.2065, 0.8555, 0.6584], ["O", 0.6381, 0.766, 0.5204], ["Tb", 0.5629, 0.6512, 0.5654], ["O", 0.5, 0.8767, 0.7554], ["O", 0.8473, 0.9641, 0.708], ["B", 0.5317, 0.8651, 0.7972], ["Tb", 0.8175, 0.4048, 0.604], ["O", 0.9245, 0.0277, 0.4995], ["O", 0.529, 0.5111, 0.8273], ["Tb", 0.9426, 0.6979, 0.6276], ["O", 0.9656, 0.798, 0.966], ["O", 0.3697, 0.8455, 0.461], ["O", 0.1429, 0.6406, 0.9745], ["O", 0.1661, 0.5, 0.6363], ["B", 0.3964, 0.8972, 0.9443], ["O", 0.7223, 0.171, 0.7074], ["Tb", 0.6025, 0.3455, 0.5327], ["O", 0.1205, 0.8955, 0.8516], ["O", 0.1264, 0.1329, 0.9753], ["B", 0.6874, 0.7358, 0.4845], ["Tb", 0.938, 0.9457, 0.8569], ["Tb", 0.6628, 0.018, 0.7448], ["O", 0.495, 0.2966, 0.9456], ["O", 0.6609, 0.1234, 0.5316], ["O", 0.6505, 0.6531, 0.9836], ["B", 0.1437, 0.6667, 0.7841], ["Tb", 0.6751, 0.4605, 0.8821], ["O", 0.2835, 0.8733, 0.5646], ["O", 0.1802, 0.6139, 0.4657], ["Tb", 0.6427, 0.1216, 0.6175], ["O", 0.2558, 0.238, 0.7375], ["O", 0.6559, 0.9392, 0.6763], ["O", 0.8993, 0.4503, 0.895], ["Tb", 0.5055, 0.8102, 0.6631], ["O", 0.6185, 0.6695, 0.6929], ["B", 0.4188, 0.1774, 0.6418], ["B", 0.3025, 0.2809, 0.5269], ["O", 0.7952, 0.4962, 0.9526], ["Tb", 0.598, 0.1374, 0.9065], ["O", 0.2868, 0.9041, 0.9612], ["O", 0.2841, 0.4794, 0.7172], ["O", 0.4385, 0.7791, 0.6021], ["Tb", 0.035, 0.1661, 0.5347], ["O", 0.6773, 0.5013, 0.5622], ["O", 0.9872, 0.5368, 0.5959], ["Tb", 0.1725, 0.632, 0.6903], ["O", 0.1779, 0.2061, 0.8173], ["O", 0.3386, 0.557, 0.8497], ["O", 0.7114, 0.9562, 0.5893], ["O", 0.0609, 0.0787, 0.5922], ["B", 0.7905, 0.2212, 0.6773], ["Tb", 0.7854, 0.7105, 0.9341], ["O", 0.9854, 0.1308, 0.8406], ["B", 0.8169, 0.7947, 0.7828], ["Tb", 0.5788, 0.3, 0.723], ["B", 0.8878, 0.423, 0.936], ["O", 0.3566, 0.672, 0.5486], ["O", 0.34, 0.4366, 0.9608], ["O", 0.7845, 0.8018, 0.4716], ["B", 0.3513, 0.7795, 0.5713], ["O", 0.5245, 0.1544, 0.7594], ["B", 0.4088, 0.478, 0.8262], ["O", 0.2996, 0.7423, 0.8818], ["O", 0.5892, 0.9636, 0.8137], ["O", 0.2597, 0.0155, 0.8844], ["O", 0.7816, 0.3606, 0.4862], ["Tb", 0.9623, 0.5826, 0.849], ["B", 0.7779, 0.9278, 0.6778], ["Tb", 0.1784, 0.3279, 0.6765], ["O", 0.9857, 0.9612, 0.9225], ["O", 0.6729, 0.2856, 0.5908], ["O", 0.5846, 0.0009, 0.4802], ["O", 0.8588, 0.8174, 0.5734], ["O", 0.5106, 0.2272, 0.6632], ["O", 0.4926, 0.5092, 0.4938], ["Tb", 0.262, 0.0478, 0.5931], ["O", 0.6454, 0.7121, 0.6238], ["B", 0.063, 0.2171, 0.8274], ["B", 0.7593, 0.4543, 0.7846], ["O", 0.771, 0.0566, 0.8046], ["Tb", 0.3118, 0.5206, 0.5114], ["Tb", 0.8889, 0.4795, 0.71], ["O", 0.5948, 0.2136, 0.4698], ["B", 0.2475, 0.6535, 0.8539], ["O", 0.7224, 0.803, 0.7627], ["O", 0.2523, 0.0311, 0.7414], ["O", 0.5135, 0.7634, 0.8174], ["Tb", 0.8285, 0.2514, 0.8256], ["Tb", 0.1248, 0.7751, 0.9137], ["B", 0.6931, 0.0054, 0.8321], ["O", 0.6514, 0.6565, 0.4538], ["O", 0.0139, 0.3577, 0.6317], ["O", 0.434, 0.1286, 0.8655], ["O", 0.7179, 0.0013, 0.8728], ["O", 0.9414, 0.3365, 0.9571], ["O", 0.9306, 0.7399, 0.8881], ["O", 0.1063, 0.1451, 0.4669], ["O", 0.5025, 0.4886, 0.9162], ["O", 0.0765, 0.5689, 0.7911], ["O", 0.7782, 0.5728, 0.6524], ["B", 0.609, 0.1135, 0.4939], ["Tb", 0.5777, 0.6415, 0.7623], ["O", 0.6334, 0.1206, 0.9745], ["O", 0.8401, 0.8798, 0.6424], ["Tb", 0.0038, 0.0396, 0.6558], ["O", 0.1388, 0.7316, 0.7483], ["O", 0.1371, 0.6184, 0.872], ["O", 0.9149, 0.3209, 0.5412], ["O", 0.495, 0.4753, 0.7323], ["O", 0.3918, 0.3445, 0.5447], ["O", 0.3049, 0.213, 0.6399], ["O", 0.7877, 0.3424, 0.6739], ["B", 0.2258, 0.9532, 0.849], ["O", 0.9845, 0.623, 0.6862], ["O", 0.7947, 0.4658, 0.825], ["O", 0.6982, 0.268, 0.8743], ["O", 0.45, 0.078, 0.6171], ["O", 0.8369, 0.1519, 0.6461], ["B", 0.3883, 0.5319, 0.7292], ["O", 0.6744, 0.6545, 0.8872], ["O", 0.8007, 0.9204, 0.9581], ["O", 0.7428, 0.3429, 0.7689], ["O", 0.3893, 0.6521, 0.7383], ["O", 0.2399, 0.1894, 0.5429], ["O", 0.1992, 0.9718, 0.6514], ["O", 0.0104, 0.3266, 0.8182], ["O", 0.3608, 0.3857, 0.8057], ["O", 0.231, 0.7038, 0.811], ["B", 0.4424, 0.4111, 0.9409], ["B", 0.8926, 0.3798, 0.5045], ["Tb", 0.4787, 0.6698, 0.8807], ["Tb", 0.2965, 0.8432, 0.7592], ["Tb", 0.1687, 0.3865, 0.7788], ["O", 0.9056, 0.791, 0.8064], ["O", 0.0554, 0.3988, 0.7238], ["O", 0.1139, 0.7838, 0.6464], ["O", 0.4411, 0.9922, 0.9199], ["B", 0.0588, 0.4653, 0.6201], ["O", 0.9785, 0.4486, 0.4875], ["B", 0.9207, 0.9044, 0.9504], ["O", 0.4716, 0.8019, 0.9484], ["O", 0.3009, 0.9569, 0.8159], ["Tb", 0.761, 0.9416, 0.5222]]}, "structure_after_r2scan": {"lattice_angstrom": [[11.336, 0.0, 0.0], [0.0, 11.336, 0.0], [0.0, 0.0, 32.239]], "sites_fractional": [["Ga", 0.9937, 0.0252, 0.4465], ["Ga", 0.2163, 0.2264, 0.4409], ["Ga", 0.0431, 0.517, 0.4451], ["Ga", 0.2492, 0.7459, 0.4382], ["Ga", 0.4649, 0.9461, 0.4408], ["Ga", 0.7277, 0.2673, 0.4394], ["Ga", 0.5285, 0.536, 0.4413], ["Ga", 0.7523, 0.7433, 0.4183], ["As", 0.1262, 0.3736, 0.3957], ["As", 0.3709, 0.116, 0.4022], ["As", 0.111, 0.879, 0.4017], ["As", 0.3763, 0.6233, 0.395], ["As", 0.6187, 0.3913, 0.3941], ["As", 0.8614, 0.1325, 0.3993], ["As", 0.6152, 0.877, 0.3891], ["As", 0.8977, 0.6135, 0.3945], ["Ga", 0.9954, 0.25, 0.3529], ["Ga", 0.2458, 0.9986, 0.3549], ["Ga", 0.0045, 0.7545, 0.3516], ["Ga", 0.2517, 0.4967, 0.3516], ["Ga", 0.4938, 0.2469, 0.3545], ["Ga", 0.7497, 0.0044, 0.351], ["Ga", 0.4957, 0.745, 0.3489], ["Ga", 0.7548, 0.5011, 0.3507], ["As", 0.125, 0.125, 0.3077], ["As", 0.375, 0.375, 0.3077], ["As", 0.125, 0.625, 0.3077], ["As", 0.375, 0.875, 0.3077], ["As", 0.625, 0.125, 0.3077], ["As", 0.875, 0.375, 0.3077], ["As", 0.625, 0.625, 0.3077], ["As", 0.875, 0.875, 0.3077], ["Ga", 0.0, 0.0, 0.2637], ["Ga", 0.25, 0.25, 0.2637], ["Ga", 0.0, 0.5, 0.2637], ["Ga", 0.25, 0.75, 0.2637], ["Ga", 0.5, 0.0, 0.2637], ["Ga", 0.75, 0.25, 0.2637], ["Ga", 0.5, 0.5, 0.2637], ["Ga", 0.75, 0.75, 0.2637], ["As", 0.125, 0.375, 0.2198], ["As", 0.375, 0.125, 0.2198], ["As", 0.125, 0.875, 0.2198], ["As", 0.375, 0.625, 0.2198], ["As", 0.625, 0.375, 0.2198], ["As", 0.875, 0.125, 0.2198], ["As", 0.625, 0.875, 0.2198], ["As", 0.875, 0.625, 0.2198], ["Ga", 0.0, 0.25, 0.1758], ["Ga", 0.25, 0.0, 0.1758], ["Ga", 0.0, 0.75, 0.1758], ["Ga", 0.25, 0.5, 0.1758], ["Ga", 0.5, 0.25, 0.1758], ["Ga", 0.75, 0.0, 0.1758], ["Ga", 0.5, 0.75, 0.1758], ["Ga", 0.75, 0.5, 0.1758], ["As", 0.125, 0.125, 0.1319], ["As", 0.375, 0.375, 0.1319], ["As", 0.125, 0.625, 0.1319], ["As", 0.375, 0.875, 0.1319], ["As", 0.625, 0.125, 0.1319], ["As", 0.875, 0.375, 0.1319], ["As", 0.625, 0.625, 0.1319], ["As", 0.875, 0.875, 0.1319], ["Ga", 0.9964, 0.0009, 0.088], ["Ga", 0.2528, 0.2512, 0.0853], ["Ga", 0.0062, 0.4914, 0.088], ["Ga", 0.256, 0.7493, 0.0887], ["Ga", 0.4963, 0.0013, 0.0875], ["Ga", 0.7551, 0.2468, 0.0871], ["Ga", 0.4978, 0.4989, 0.0877], ["Ga", 0.7524, 0.7507, 0.0881], ["As", 0.131, 0.3772, 0.0404], ["As", 0.3734, 0.1197, 0.0399], ["As", 0.1295, 0.8765, 0.048], ["As", 0.377, 0.6253, 0.0429], ["As", 0.622, 0.3684, 0.0441], ["As", 0.8802, 0.1266, 0.0409], ["As", 0.6221, 0.875, 0.0454], ["As", 0.8808, 0.6193, 0.0465], ["Ga", 0.0247, 0.2359, 0.9957], ["Ga", 0.2201, 0.0125, 0.9981], ["Ga", 0.0412, 0.7179, 0.0094], ["Ga", 0.2456, 0.5163, 0.9958], ["Ga", 0.5241, 0.2226, 0.9991], ["Ga", 0.7362, 0.0078, 0.0026], ["Ga", 0.5207, 0.7315, 0.0012], ["Ga", 0.7299, 0.5154, 0.0066], ["Tb", 0.356, 0.1359, 0.7968], ["O", 0.7526, 0.5124, 0.7566], ["O", 0.0976, 0.1311, 0.7015], ["B", 0.686, 0.6233, 0.6551], ["B", 0.7889, 0.8744, 0.6019], ["O", 0.2601, 0.3166, 0.4876], ["B", 0.369, 0.0306, 0.8902], ["B", 0.195, 0.1187, 0.7269], ["O", 0.2864, 0.8025, 0.6822], ["B", 0.1973, 0.8496, 0.6572], ["O", 0.6315, 0.7517, 0.5229], ["Tb", 0.5542, 0.6275, 0.5658], ["O", 0.4953, 0.8567, 0.7542], ["O", 0.8374, 0.9503, 0.7088], ["B", 0.5275, 0.8399, 0.7957], ["Tb", 0.8072, 0.3824, 0.6045], ["O", 0.9217, 0.0157, 0.4986], ["O", 0.5297, 0.4895, 0.8279], ["Tb", 0.9402, 0.6861, 0.6228], ["O", 0.9742, 0.7967, 0.9644], ["O", 0.3615, 0.8409, 0.4618], ["O", 0.1424, 0.6321, 0.9746], ["O", 0.1633, 0.483, 0.6359], ["B", 0.3919, 0.8834, 0.9463], ["O", 0.6962, 0.1419, 0.6971], ["Tb", 0.5974, 0.322, 0.5328], ["O", 0.1188, 0.8759, 0.8492], ["O", 0.1234, 0.1223, 0.9767], ["B", 0.68, 0.7268, 0.4863], ["Tb", 0.9335, 0.9231, 0.8546], ["Tb", 0.656, 0.9972, 0.7453], ["O", 0.4951, 0.2863, 0.9463], ["O", 0.6713, 0.1196, 0.5255], ["O", 0.6485, 0.6439, 0.9841], ["B", 0.145, 0.6464, 0.7835], ["Tb", 0.6793, 0.4434, 0.8831], ["O", 0.2859, 0.847, 0.5752], ["O", 0.1746, 0.6065, 0.4654], ["Tb", 0.6257, 0.1052, 0.6268], ["O", 0.2512, 0.2248, 0.7385], ["O", 0.6471, 0.9059, 0.6793], ["O", 0.8953, 0.4381, 0.8959], ["Tb", 0.4951, 0.7672, 0.6706], ["O", 0.6284, 0.6332, 0.6927], ["B", 0.3978, 0.1691, 0.642], ["B", 0.2988, 0.2637, 0.5256], ["O", 0.7934, 0.4872, 0.9536], ["Tb", 0.5933, 0.1214, 0.9085], ["O", 0.2829, 0.8887, 0.9637], ["O", 0.2753, 0.4697, 0.718], ["O", 0.4165, 0.7166, 0.6121], ["Tb", 0.0284, 0.156, 0.5329], ["O", 0.6699, 0.4775, 0.5642], ["O", 0.9883, 0.5213, 0.5937], ["Tb", 0.1742, 0.6261, 0.6867], ["O", 0.177, 0.1881, 0.819], ["O", 0.3372, 0.5326, 0.8497], ["O", 0.7039, 0.9522, 0.5917], ["O", 0.0513, 0.0691, 0.5914], ["B", 0.7787, 0.2102, 0.6761], ["Tb", 0.7865, 0.6994, 0.9351], ["O", 0.9855, 0.1076, 0.8396], ["B", 0.8148, 0.7646, 0.7815], ["Tb", 0.5745, 0.2844, 0.7228], ["B", 0.8863, 0.4136, 0.9373], ["O", 0.3478, 0.6519, 0.5493], ["O", 0.3436, 0.4282, 0.9629], ["O", 0.7765, 0.7939, 0.4735], ["B", 0.3414, 0.7437, 0.5789], ["O", 0.5245, 0.1362, 0.7602], ["B", 0.4101, 0.4536, 0.8273], ["O", 0.3011, 0.7225, 0.8803], ["O", 0.5842, 0.9365, 0.8136], ["O", 0.2573, 0.9886, 0.8852], ["O", 0.7777, 0.3515, 0.486], ["Tb", 0.959, 0.5678, 0.8485], ["B", 0.7693, 0.9056, 0.6792], ["Tb", 0.1704, 0.3172, 0.6791], ["O", 0.9711, 0.9578, 0.9193], ["O", 0.6612, 0.259, 0.593], ["O", 0.5758, 0.991, 0.4809], ["O", 0.8506, 0.8138, 0.5734], ["O", 0.4827, 0.2219, 0.6658], ["O", 0.4897, 0.4985, 0.4948], ["Tb", 0.2528, 0.0326, 0.5921], ["O", 0.6404, 0.6938, 0.6241], ["B", 0.0618, 0.197, 0.8287], ["B", 0.7585, 0.4204, 0.784], ["O", 0.7691, 0.0255, 0.8064], ["Tb", 0.3051, 0.5072, 0.5088], ["Tb", 0.893, 0.4629, 0.7057], ["O", 0.5906, 0.2025, 0.4653], ["B", 0.2484, 0.6329, 0.8531], ["O", 0.7201, 0.7756, 0.7615], ["O", 0.2436, 0.0186, 0.7424], ["O", 0.5112, 0.7359, 0.8144], ["Tb", 0.8263, 0.2266, 0.8278], ["Tb", 0.1275, 0.7602, 0.9128], ["B", 0.6859, 0.9793, 0.8333], ["O", 0.6443, 0.6509, 0.4545], ["O", 0.9912, 0.3669, 0.6428], ["O", 0.4273, 0.1103, 0.8669], ["O", 0.704, 0.9795, 0.8743], ["O", 0.9419, 0.3307, 0.9592], ["O", 0.9335, 0.7266, 0.8881], ["O", 0.1012, 0.1361, 0.4653], ["O", 0.504, 0.4773, 0.9167], ["O", 0.0746, 0.552, 0.7917], ["O", 0.7836, 0.5553, 0.6472], ["B", 0.61, 0.1044, 0.4898], ["Tb", 0.5802, 0.6111, 0.7619], ["O", 0.6318, 0.1115, 0.9765], ["O", 0.8324, 0.8655, 0.6433], ["Tb", 0.9959, 0.0289, 0.6559], ["O", 0.139, 0.7114, 0.7478], ["O", 0.137, 0.6009, 0.8713], ["O", 0.9064, 0.3112, 0.5423], ["O", 0.4831, 0.455, 0.7343], ["O", 0.3912, 0.3219, 0.5433], ["O", 0.283, 0.1999, 0.6383], ["O", 0.7623, 0.3297, 0.6785], ["B", 0.2243, 0.9339, 0.8482], ["O", 0.9856, 0.6134, 0.6831], ["O", 0.7937, 0.4394, 0.8241], ["O", 0.6982, 0.2493, 0.8767], ["O", 0.4358, 0.071, 0.618], ["O", 0.8446, 0.1569, 0.6463], ["B", 0.384, 0.5182, 0.7251], ["O", 0.6799, 0.6412, 0.8863], ["O", 0.7996, 0.9074, 0.9609], ["O", 0.737, 0.3067, 0.7712], ["O", 0.3986, 0.6413, 0.7249], ["O", 0.2338, 0.173, 0.5412], ["O", 0.1868, 0.9663, 0.6518], ["O", 0.0087, 0.3071, 0.8217], ["O", 0.3646, 0.3579, 0.8079], ["O", 0.2359, 0.6802, 0.8095], ["B", 0.4437, 0.4011, 0.9419], ["B", 0.8876, 0.3694, 0.5049], ["Tb", 0.4805, 0.6505, 0.8799], ["Tb", 0.2895, 0.8344, 0.7579], ["Tb", 0.1659, 0.3698, 0.782], ["O", 0.9018, 0.7572, 0.8056], ["O", 0.0489, 0.3792, 0.7283], ["O", 0.1097, 0.7751, 0.6427], ["O", 0.4348, 0.9812, 0.9233], ["B", 0.0501, 0.4585, 0.6228], ["O", 0.9773, 0.4346, 0.4883], ["B", 0.9185, 0.8986, 0.9496], ["O", 0.4674, 0.7883, 0.949], ["O", 0.3011, 0.9413, 0.8159], ["Tb", 0.7552, 0.935, 0.5229]]}, "definitions": "The barrier for holes is the channel's valence edge less the insulator's, and that for electrons is the insulator's conduction edge less the channel's. By our own rule, the glass's valence edge passes over one filled level for every 20 anions, which in oxides usually puts it 0.2 to 0.7 eV under the highest, and with nitrogen can put it further. Its conduction edge passes over up to as many empty levels that are spread over fewer than ten atoms.", "run_times": ["r²SCAN and HSE06 on the channel's crystal in our DFT code (8 atoms): 46 s on 16 vCPUs (Intel Xeon).", "melt, quench and vibrations of the glass with PET-MAD, 6 runs (110 atoms): 1,417 to 1,731 s each on 4 vCPUs (Intel Xeon).", "r²SCAN relaxation of the glass in our DFT code, 6 runs (110 atoms): 133 to 554 s each on 16 vCPUs (AMD EPYC, Intel Xeon).", "levels of the glass in our DFT code, once with HSE06 and twice with dielectric-dependent PBE0, 6 runs (110 atoms): 217 to 412 s each on 16 vCPUs (AMD EPYC).", "melt and quench of the insulator on the channel with PET-MAD, 10 runs (240 atoms): 623 to 1,440 s each on 16 vCPUs (AMD EPYC, Intel Xeon).", "r²SCAN relaxation of the stack in our DFT code, 10 runs (240 atoms): 239 to 449 s each on 16 vCPUs (AMD EPYC)."]}